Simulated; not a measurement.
{"formula": "Ba4Au3Ge20", "space_group": "Pm-3n", "property": "relaxed structure and ground state", "method": {"name": "vdW-DF3-opt2", "program": "VASP 6.6.1", "in_general": "The crystal is relaxed with density functional theory in VASP, a plane-wave PAW code, using vdW-DF3-opt2, a nonlocal van der Waals functional, with spin. DFT starts from a learned potential's guess (PET-MAD or PET-OMat) where that lies near the starting structure, and from the starting structure too where the guess goes far. A few collinear magnetic orders are tried wherever a moment survives, and the relaxation keeps the starting symmetry unless such an order lowers it. All this is at 0 K, for perfectly ordered crystals, without zero-point energy, spin–orbit coupling or a Hubbard U. VASP gives the energies, forces and stresses, and our own optimiser moves the atoms and the cell, with the stress corrected for the finite cutoff."}, "values": {"volume_Å3_per_atom": 23.86, "density_g_per_cm3": 6.68, "formation_energy_eV_per_atom": -0.355, "band_gap_eV": 0.0, "magnetic_order": "none"}, "structure": {"cell": {"a": 10.881}, "sites": [["Ba", "2a", 0, 0, 0], ["Ba", "6c", 0.25, 0, 0.5], ["Au", "6d", 0.25, 0.5, 0], ["Ge", "16i", 0.1831, 0.1831, 0.1831], ["Ge", "24k", 0, 0.1166, 0.3093]], "relaxed_in": "vdW-DF3-opt2", "starting_structure": "a calculated one from the Materials Project", "before_relaxation": {"space_group": "Pm-3n", "cell": {"a": 11.004}, "sites": [["Ba", "2a", 0, 0, 0], ["Ba", "6c", 0.25, 0, 0.5], ["Au", "6d", 0.25, 0.5, 0], ["Ge", "16i", 0.1831, 0.1831, 0.1831], ["Ge", "24k", 0, 0.1167, 0.3086]]}}, "notes_on_the_results": {"notes": ["Relaxed Ba₄Au₃Ge₂₀: space group Pm-3n, 54 atoms in the primitive cell, 23.86 Å³ per atom, 6.68 g/cm³", "Neighbours: Ba1 has 20 Ge (8 at 3.45 and 12 at 3.60 Å). Ba2 has 20 Ge (8 at 3.65, 8 at 4.05 and 4 at 4.22 Å) and 4 Au at 3.85 Å. Au has 4 Ge at 2.53 Å and 4 Ba at 3.85 Å. Ge1 has 4 Ge (1 at 2.52 and 3 at 2.53 Å), 4 Ba (1 at 3.45 and 3 at 4.05 Å) and 3 Au at 4.05 Å [9 more Ge at 3.98 to 4.08 Å]. Ge2 has 3 Ge (2 at 2.53 and 1 at 2.54 Å), 1 Au at 2.53 Å and 4 Ba (1 at 3.60, 2 at 3.65 and 1 at 4.22 Å) [11 more Ge at 4.06 to 4.16 Å].", "Formation energy: −0.355 eV per atom, from bcc Ba (space group Im-3m), fcc Au (space group Fm-3m) and Ge (space group Fd-3m).", "Magnetism: no moments survive from a start with parallel spins.", "Band gap (vdW-DF3-opt2): none, so it is a metal. The density of states at the Fermi level, averaged over about 0.1 eV, is 0.28 per eV per atom."]}, "run_times": {"this_calculation": ["The learned potential PET-MAD, first guess at the structure, which DFT may not use (54 atoms): 13 s on 4 vCPUs (AMD EPYC).", "VASP, vdW-DF3-opt2 single point, 2 runs (54 atoms): 6.5 min (4 k-points, spin-polarised, light settings) and 16 min (54 k-points) on 32 vCPUs (AMD EPYC).", "The learned potential PET-OMat, finite-difference Hessian to precondition DFT's relaxation (54 atoms): 11 s on 4 vCPUs (AMD EPYC).", "VASP, vdW-DF3-opt2 relaxation (54 atoms, 3×3×3 k-mesh, 16 steps): 3.0 h on 32 vCPUs (AMD EPYC).", "VASP, vdW-DF3-opt2 single point with band energies (54 atoms, 54 k-points, bands at 26 k-points): 46 min on 32 vCPUs (AMD EPYC).", "Together these used 132 vCPU-hours."]}}